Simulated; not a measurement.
{"formula": "SrFeAl3", "space_group": "Pm-3m", "property": "plasma frequency and Fermi velocity", "method": {"name": "r²SCAN", "program": "The DFT code and BoltzTraP2 26.3.1", "known_error": "In our tests on 28 metals, its plasma frequencies missed the measured ones by 13% in the median and were mostly too high, most of all in the magnets Fe and FeSn, at 1.7 and 2.6 times the measured."}, "notes": ["BoltzTraP2 interpolated the bands from 1240 irreducible k-points. The sums over the Fermi surface are at 300 K, without spin–orbit coupling. The plasma frequency is Drude's, unscreened. All electrons are taken to have one mean free path λ, which isn't calculated. Correlations that make electrons heavier are left out.", "These are the figures of the magnetic order that is given, and can change much with that order.", "The remaining notes are on the crystal's structure and ground state.", "r²SCAN puts the magnetic metals Cr, Fe and Co too low in energy beside many of their compounds, so one that has been made can seem unstable, most of all where that element is among its competing phases.", "r²SCAN can give a metal moments that are too large, or that the real one lacks, and can choose the wrong order."], "values": {"plasma_frequency_eV": 1.95, "rms_fermi_velocity_1e5_m_per_s": 3.9, "resistivity_times_mean_free_path_1e-16_ohm_m2": 53.2, "spin_polarisation_of_current_percent": 38}, "structure": {"cell": {"a": 4.622}, "sites": [["Sr", "1a", 0, 0, 0], ["Fe", "1b", 0.5, 0.5, 0.5], ["Al", "3c", 0, 0.5, 0.5]], "relaxed_in": "r²SCAN", "starting_structure": "a calculated one from the Alexandria database"}, "ground_state": {"method": "r²SCAN", "program": "dft", "energy_above_hull_meV_per_atom": 96, "magnetic_order": "ferromagnetic"}, "notes_on_the_results": {"notes": ["The mean plasma frequency is 1.62 eV for the majority spin and 1.08 eV for the minority spin, which add in squares. In these sums the two spins have 0.14 and 0.05 states per eV and atom, with root-mean-square velocities of 3.74 and 4.37 × 10⁵ m/s. With one relaxation time, the current's spin polarisation is 38%, in favour of the majority spin."]}, "run_times": {"this_property": ["r²SCAN single point with band energies, 2 runs (5 atoms, 864 k-points, spin-polarised): 12 s (bands at 40 k-points) and 16 s (bands at 85 k-points) on 4 vCPUs (AMD EPYC).", "r²SCAN single point with band energies, 7 runs (5 atoms, 864 k-points, spin-polarised): from 6 s (bands at 204 k-points) to 16 s (bands at 1,240 k-points) on 16 vCPUs (AMD EPYC), summing to 64 s.", "BoltzTraP2, band interpolation and Boltzmann transport, 5 runs (5 atoms, 7 bands): from 4 s (40 irreducible k-points) to 21 s (1,240 irreducible k-points) on 4 vCPUs, summing to 42 s.", "Together these used 22 vCPU-minutes."]}}